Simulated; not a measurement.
{"formula": "Mo2Te3Se", "space_group": "P-6m2", "property": "relaxed structure and formation energy", "method": {"name": "r²SCAN+rVV10", "program": "dft", "known_error": "On layered crystals in our tests, it missed measured formation enthalpies by 0.08 eV per atom and volumes by 1.9% on average. Its competing phases and elements may have used any of our builds. Put on one zero, their energies agreed within 0.13 meV per atom in nine of ten, but about one magnetic run in fifty ended in another state."}, "notes": ["A learned potential took the relaxation's first steps, and DFT finished it. No distortion of lower symmetry was looked for, except any that an order of spins or orbitals brings, so the crystal may be unstable against one.", "The values with spin–orbit coupling rest on a further run, with no atom moved. All the others leave it out.", "The hull is built from a list of measured and predicted phases of these elements, in the same method. Most of those were relaxed by a learned potential and then loosely by DFT, which in a few left the potential's cell as it was.", "In our tests the cohesive energies of 22 transition metals missed by 0.4 eV per atom on average, and a compound carries its elements' errors in proportion.", "A label such as Mo1 counts that element's sites, in the structure's order.", "The formation energy is relative to bcc Mo, trigonal Te and trigonal Se."], "caution": "Some of these results are doubtful; see the notes after them.", "structure": {"cell": {"a": 3.479, "c": 27.843}, "sites": [["Mo", "1a", 0, 0, 0], ["Mo", "1b", 0, 0, 0.5], ["Mo", "2h", "1/3", "2/3", 0.2429], ["Te", "2g", 0, 0, 0.1776], ["Te", "2g", 0, 0, 0.3082], ["Te", "2h", "1/3", "2/3", 0.4347], ["Se", "2h", "1/3", "2/3", 0.0576]], "relaxed_in": "r²SCAN+rVV10", "before_relaxation": {"source": "a calculated one from the Alexandria database", "space_group": "P3m1", "cell": {"a": 3.495, "c": 29.493}, "sites": [["Mo", "1a", 0, 0, 0], ["Mo", "1a", 0, 0, 0.4983], ["Mo", "1b", "1/3", "2/3", 0.243], ["Mo", "1b", "1/3", "2/3", 0.7555], ["Te", "1a", 0, 0, 0.1808], ["Te", "1a", 0, 0, 0.3051], ["Te", "1a", 0, 0, 0.6933], ["Te", "1a", 0, 0, 0.8176], ["Te", "1b", "1/3", "2/3", 0.4361], ["Te", "1b", "1/3", "2/3", 0.5605], ["Se", "1b", "1/3", "2/3", 0.0549], ["Se", "1b", "1/3", "2/3", 0.9451]]}}, "values": {"formation_energy_eV_per_atom": -0.395, "energy_above_hull_meV_per_atom": 23, "cohesive_energy_eV_per_atom": 4.1, "band_gap_eV": 0.31, "gap_is_direct": true, "least_direct_gap_eV": 0.31, "density_g_per_cm3": 7.44, "volume_Å3_per_atom": 24.32, "magnetic_order": "none", "formation_energy_with_spin_orbit_eV_per_atom": -0.387, "band_gap_with_spin_orbit_eV": 0.24, "least_direct_gap_with_spin_orbit_eV": 0.24, "dimensions_of_bonding": 2, "is_polar": false, "nearest_neighbours_Å": {"Mo–Se": 2.57, "Mo–Te": 2.71}, "neighbours": {"Mo1": "6 Se at 2.57 Å [MoSe₆ trigonal prism]", "Mo2 and Mo3": "6 Te at 2.71 Å [MoTe₆ trigonal prism]", "Te1, Te2 and Te3": "3 Mo at 2.71 Å", "Se": "3 Mo at 2.57 Å"}, "shortest_distances_of_other_pairs_Å": {"Mo–Mo": 3.48}, "lowest_mixture_of_other_formulas": [{"formula": "MoTe2", "space_group": "P6_3/mmc", "share_of_atoms": 0.75, "formation_energy_eV_per_atom": -0.306, "structure_is_from": "the Materials Project"}, {"formula": "MoSe2", "space_group": "R3m", "share_of_atoms": 0.25, "formation_energy_eV_per_atom": -0.754, "structure_is_from": "the Materials Project"}], "energy_above_that_mixture_meV_per_atom": 23}, "notes_on_the_results": {"notes": ["With a gap as narrow as this crystal's, r²SCAN+rVV10 can put the wrong valley lowest, as it does in Ge.", "The crystal's relaxation began in space group P3m1 with 12 atoms in the primitive cell, and ended within 0.03 Å of the higher symmetry of space group P-6m2.", "Through its 6 Se, Mo1 shares edges with 6 Mo. Through their 6 Te, Mo2 and Mo3 each share edges with 6 Mo.", "The strongest bonds, judged by their lengths, form layers, and the shortest contact between those is Te–Se at 3.90 Å.", "Another structure of this formula, one from the Materials Project in space group P3m1, lies 3 meV per atom below the crystal, which counts as a tie, and has nearly the same volume.", "No moments survive from a start with parallel spins.", "The band gap is direct, at K.", "Spin–orbit coupling changes the gap by at most a third, and on average narrows the direct gaps by under a third of the least one, so the bands are taken not to be inverted by it.", "In r²SCAN+rVV10, a gap as narrow as this crystal's is often half the real one, or less."]}, "run_times": {"relaxation_and_ground_state": ["The learned potential PET-MAD, first guess at the structure, which DFT may not use (12 atoms): 17 s on 4 vCPUs (AMD EPYC).", "r²SCAN+rVV10 single point, 3 runs (12 atoms): from 12 s (49 k-points) to 28 s (216 k-points) on 4 vCPUs (AMD EPYC), summing to 56 s.", "r²SCAN+rVV10 relaxation, 2 runs (12 atoms): 8 s (242 k-points, 2 steps) and 15 s (64 k-points, 7 steps) on 16 vCPUs (AMD EPYC).", "r²SCAN+rVV10 single point with band energies (12 atoms, 162 k-points, bands at 61 k-points): 17 s on 16 vCPUs (AMD EPYC).", "r²SCAN+rVV10 single point with band energies (12 atoms, 162 k-points, bands at 4 k-points): 19 s on 4 vCPUs (AMD EPYC).", "r²SCAN+rVV10+SOC single point with band energies, 2 runs (12 atoms, 49 k-points): 13 s (bands at 8 k-points) and 17 s (with a search for the band edges over many further k-points) on 16 vCPUs (AMD EPYC).", "Together these used 25 vCPU-minutes."]}}